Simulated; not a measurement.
{"formula": "AuN2Te", "space_group": "P-1", "property": "refractive index and optical absorption", "method": {"name": "r²SCAN+rVV10 by independent particles, moved to HSE06's gap, without excitons, local fields, phonons or spin–orbit coupling", "program": "dft", "known_error": "In our tests on 54 crystals with direct gaps over 1.2 eV, it missed the refractive index measured below the gap by 3% on average, while Abbe numbers were about a quarter too high, and absorption near the edge was often only half the measured."}, "notes": ["Local fields would lower the index and the absorption most for light polarised perpendicular to its layers. In our tests on four layered semiconductors, that index less the one within the layers was 0.2 to 0.6 too high, so a large birefringence may be half the real one, and a small one many times too small or of the wrong sign. If p, d or f levels of Au and Te form a band edge, spin–orbit coupling mixes them, which can shrink the spread between polarisations.", "The onsets share the error of HSE06's gap. In our tests on 150 semiconductors to which it gave 1 to 4 eV, HSE06 missed the measured gap by 0.3 eV on average, and was up to about 1 eV too narrow in ionic ones.", "Coordinates of k are in the reciprocal axes of the conventional cell.", "The remaining notes are on the crystal's structure and ground state.", "Without spin–orbit coupling, a narrow gap in r²SCAN+rVV10 of a compound of Sb, Te, Hg or Tl can be too wide as well as too narrow.", "With spin–orbit coupling a gap in r²SCAN+rVV10 is usually too narrow, so it needn't be nearer the real one than the gap without."], "caution": "Some of these results are doubtful; see the notes after them.", "structure": {"cell": {"a": 3.938, "b": 6.424, "c": 8.273, "alpha": 80.98, "beta": 91.47, "gamma": 93.13}, "sites": [["Au", "1a", 0, 0, 0], ["Au", "1e", 0.5, 0.5, 0], ["N", "2i", -0.1069, 0.3185, 0.399], ["N", "2i", 0.0883, 0.2103, 0.38], ["Te", "2i", 0.4918, 0.7968, 0.1756]], "relaxed_in": "r²SCAN+rVV10", "starting_structure": "a calculated one from the Alexandria database"}, "values": {"refractive_index_at_long_wavelengths": 2.56, "electronic_permittivity": 6.71, "refractive_index_at_589_nm": 3.21, "refractive_index_at_589_nm_by_polarisation": {"at 25° from c": 2.26, "nearly perpendicular to the bc plane": 4.26, "at 33° from b": 3.06}, "birefringence_at_long_wavelengths": 0.896, "birefringence_at_589_nm": 1.995, "abbe_number": null, "onset_of_direct_absorption_at_1_per_μm_eV": 1.93, "onset_above_band_gap_eV": 0.46, "onset_of_direct_absorption_at_10_per_μm_eV": 1.95, "direct_absorption_at_589_nm_per_μm": 27, "efficiency_of_an_ideal_solar_cell_0.5_μm_thick_by_direct_absorption_percent": 17.2}, "ground_state": {"method": "r²SCAN+rVV10", "program": "dft", "energy_above_hull_meV_per_atom": 64, "magnetic_order": "none"}, "notes_on_the_results": {"notes": ["Every transition is moved up by 0.37 eV, which makes the least direct gap 1.93 eV, as in HSE06. The band gap in HSE06 is 1.47 eV, and without phonons nothing is absorbed between the two.", "The transition across r²SCAN+rVV10's least direct gap, at a point near k = (−0.16, 0.4, 0.27), is allowed: its Kane energy 2|p|²/m is 2.63 eV, as a mean over polarisations.", "Some polarisation reaches 1 per μm at 1.93 eV, and at 2.80 eV all of them do, a spread of 0.87 eV. The first polarisation lies at 6° from a and the last at 33° from c, 88° apart.", "Up to 9 eV, the mean ε₂, smoothed by 0.1 eV, has peaks of 10 at 2.1 eV and 7.6 at 5.2 eV.", "Light of 589 nm lies above the direct gap, so the index there is the real part of a complex one, which we haven't tested and which can change fast with the wavelength. The mean index doesn't rise from 656 nm to 486, where it is 3.64 and 2.60, so it has no Abbe number.", "The mean indices, the absorption, its onsets and the efficiency are from n and k averaged over the three principal polarisations, whose permittivities are the eigenvalues of the complex tensor. The electronic permittivity is the mean of those eigenvalues in the static limit, and so needn't be the mean index squared. At 589 nm the three polarisations have indices of 2.29, 3.02 and 4.30, and coefficients 4πk/λ of 0.70, 11 and 69 per μm. The principal polarisations aren't all linear here, so their indices differ from those of linear ones, which give the birefringence. The onsets that are given for single polarisations are for linear ones, which needn't be these. Where the polarisations differ much, a real film or powder can be far from their mean, depending on its grains' size and orientation.", "Sunlight (AM1.5G) offers 30.1 mA/cm² above the band gap of 1.47 eV, of which a film 500 nm thick on a mirror, with no reflection at its front, absorbs 16.2 by direct transitions. With only the radiative loss of a perfect absorber with that gap, a film's efficiency would be 17.2%. With so indirect a gap a real film also absorbs with a phonon's help, as silicon does, and could be far more efficient.", "Spin–orbit coupling, which is left out, narrows the least direct gap by 0.09 eV, and may move the onsets by as much. A solar cell's efficiency could be far from this one.", "The remaining notes are on the crystal's structure and ground state.", "The crystal's relaxation moved far from the starting structure."]}, "run_times": {"this_property": ["HSE06 single point with band energies (8 atoms, 84 k-points, bands at 4 k-points): 21 s on 16 vCPUs (AMD EPYC).", "r²SCAN+rVV10 single point with independent-particle optics (8 atoms, 84 k-points, 83 bands, k·p interpolation between the k-points): 43 s on 4 vCPUs (AMD EPYC).", "r²SCAN+rVV10 single point with independent-particle optics (8 atoms, 84 k-points, 1 k-point for the optics, 15 empty bands): 26 s on 4 vCPUs (AMD EPYC).", "Together these used 10 vCPU-minutes."]}}